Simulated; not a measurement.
{"formula": "Ti3CrIr2", "space_group": "P4/mmm", "property": "optical response and colour of a metal", "method": {"name": "r²SCAN", "program": "dft", "known_error": "In our tests on 21 metals, its reflectance near 633 nm missed the measured one by 4 percentage points in the median, but by 19 to 28 in copper, TiN and AuAl₂, and in an earlier test by 38 in VN."}, "notes": ["The spectrum is that of independent particles, without local fields or spin–orbit coupling. The free electrons' damping isn't calculated, but taken as 0.1 eV. The transitions between bands are smeared by 0.1 eV, and their lifetimes, which would smooth peaks and dips, are left out.", "A reflectance is a flat surface's at normal incidence, and the colour is that of its mirror reflection in daylight. They and ε are means over polarisations. The film is free-standing and has that mean ε, and the sunlight is AM1.5G. The sphere is far smaller than the wavelength, and a value for a range is a mean over photon energy. The dip is the lowest clear local minimum from 390 to 750 nm, and its place is only rough.", "These are the figures of the magnetic order that is given, and can change much with that order. The plasma energy and colour can be far off if the moments are false.", "The lowest plasmon is taken as the first energy at which ε₁ rises through zero with an ε₂ under 2, or under 5 if that zero is sharp. The strongest peak of energy loss can lie far higher. Over 8 eV ε₁ often grazes zero, so the plasmon can be many eV wide, and another zero could have counted. Its energy hasn't been tested against measurement.", "The remaining notes are on the crystal's structure and ground state.", "r²SCAN puts the magnetic metals Cr, Fe and Co too low in energy beside many of their compounds, so one that has been made can seem unstable, most of all where that element is among its competing phases.", "r²SCAN can give a metal moments that are too large, or that the real one lacks, and can choose the wrong order."], "values": {"unscreened_plasma_energy_of_free_electrons_eV": 3.42, "least_unscreened_plasma_energy_over_polarisations_eV": 2.4, "polarisation_of_plasmon_and_onset": "across c", "lowest_plasmon_eV": 13.76, "interband_onset_eV": null, "reflectance_percent": {"450 nm": 53, "550 nm": 55, "633 nm": 56, "650 nm": 56}, "permittivity_at_633_nm": {"ε1": 6.9, "ε2": 28}, "dip_in_reflectance": {"wavelength_nm": 400, "reflectance_percent": 51}, "interband_ε2": {"0.5 eV": 56, "0.75 eV": 45, "1 eV": 39, "1.25 eV": 35, "1.5 eV": 31, "2 eV": 28, "3 eV": 21, "5 eV": 14}, "colour_CIELAB": {"L*": 79, "a*": 0, "b*": 2, "C*": 2}, "sunlight_absorbed_by_an_opaque_piece_percent": 42, "daylight_through_a_10_nm_film_percent": 16, "width_of_hyperbolic_range_eV": 0.0, "absorption_of_a_small_sphere_in_water_um2_per_um3": {"400 to 700 nm": 9.6, "700 to 1350 nm": 3.7}, "mean_interband_ε2_from_800_to_2500_nm": 40}, "structure": {"cell": {"a": 3.063, "c": 9.252}, "sites": [["Ti", "1a", 0, 0, 0], ["Ti", "2g", 0, 0, 0.3444], ["Cr", "1d", 0.5, 0.5, 0.5], ["Ir", "2h", 0.5, 0.5, 0.1661]], "relaxed_in": "r²SCAN", "starting_structure": "a guess, made by putting other elements into a known structure and scaling its cell"}, "ground_state": {"method": "r²SCAN", "program": "dft", "energy_above_hull_meV_per_atom": 60, "magnetic_order": "ferromagnetic"}, "notes_on_the_results": {"notes": ["The free electrons' plasma energy is 3.42 eV (3.8 across c and 2.4 along c). The plasmon is given for light polarised across c, where the crystal conducts best. That polarisation's ε₁ first rises through zero at 0.79 eV, but with an ε₂ of 45 that is too damped to count as a plasmon. The lowest zero that is sharp, or has little loss, is the plasmon at 13.76 eV.", "For light polarised across c, the ε₂ of the transitions between bands is already over 1 at 0.3 eV, the lowest energy that is looked at, so no onset is given. A clear window, in which it stays under 1 just above the plasmon, is looked for only where the plasmon lies under 5 eV.", "At 633 nm, depending on the polarisation, it reflects 55% across c and 58% along c, a contrast of 3 points.", "The absorption of a small sphere of it in water has no strong, clear peak between 0.5 and 5 eV, but rises to 34 μm² per μm³ by 5 eV. The sphere's plasmon needs ε₁ near −3.5 and a small ε₂.", "From 0.3 eV, the lowest energy that is looked at, to 0.78 eV, ε₁ is negative for one polarisation and positive for another, and that is the widest of several such stretches. But to count as hyperbolic it has to be larger in size than ε₂ in both, and no such range is 0.05 eV wide. Within that stretch it comes nearest at 0.46 eV, where ε is −38 + 79i across c and 27 + 56i along c.", "The remaining notes are on the crystal's structure and ground state.", "The crystal lies 60 meV per atom above another structure of this formula, one built by analogy with a form of Ti₃CrCo₂, in space group Cmmm."]}, "run_times": {"this_property": ["r²SCAN single point with independent-particle optics (6 atoms, 1,024 k-points, 102 bands, k·p interpolation between the k-points, spin-polarised): 4.3 min on 4 vCPUs (Intel Xeon)."]}}